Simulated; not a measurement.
{"material": "amorphous SiO₂/largely crystalline HfO₂ with an oxide layer of 50% Be and 50% Cs", "family": "dipole layers between amorphous silica and largely crystalline hafnia", "design": {"dopant": "Cs", "codopant": "Be", "share": 50}, "added_cations_1e14_per_cm2": {"Be": 3.63, "Cs": 3.63}, "method": "Learned potentials made this structure. NEP89 quenched the two films, and PET-MAD relaxed them, and then, with every mass set to 25 u, melted the middle of the stack at 5000 K, held it at 3200 K for 4.5 ps, cooled it to 1400 K in 9 ps and then to 100 K, and relaxed it. r²SCAN at 500 eV (PAW, Γ point, dipole correction) then relaxed it for up to 12 steps, towards 0.12 eV/Å. Atoms tagged 0 stayed where the potentials put them, and those tagged 2 moved as one body. The undoped stacks' and crystalline oxides' values were calculated beforehand in the DFT code, with the same PAW files. A threshold shift is the vacuum step of a blank, which is the same stack with a layer of HfO₂, less this stack's.", "check_against_measurements": "This method missed its check: for six elements, differences between mean shifts were 0.32 V off, where 0.25 was allowed and predicting no change gives 0.44. That supports a large change's direction, and not its size. The other quantities are unchecked. No measured shift was compared for Be. No measured shift was compared for Cs.", "limits": "There is no silicon channel, gate metal or fixed charge, and the layer was put at the interface by hand. The potentials have no explicit long-range electrostatics. PET-MAD's energies favour large dipoles more than r²SCAN's do, so it probably exaggerates differences between layers. The slab's free faces can set its gap. The melt's height is fixed by an assumed volume for each oxide, which the added thickness mostly repeats.", "note": "This is one small glass. Its step scatters from glass to glass by 0.6 to 1.2 V, depending on the layer, so only the mean of many is a prediction. A state's shares are as the DFT code divides it among the atoms, and another division would give other shares.", "zero_of_the_shifts": "The blank only adds HfO₂ to HfO₂, which should shift nothing, yet its vacuum step lies 0.26 ± 0.05 V from that of the stack with no layer, for an unknown cause. So the zero of these shifts is unsure by about that much, and those from the blank were mostly more negative than the measured ones.", "threshold_shift_of_all_cells_V": {"mean": -1.373, "standard_error": 0.101, "cells": 124, "mean_from_the_stack_with_no_layer": -1.105}, "r2SCAN": {"vacuum_step_hafnia_less_silica_eV": 1.665, "slab_gap_eV": 2.333, "highest_filled_state_shares": {"O": 0.95, "Si": 0.0, "Hf": 0.05, "Be": 0.0, "Cs": 0.0}, "lowest_empty_state_shares": {"O": 0.66, "Si": 0.32, "Hf": 0.0, "Be": 0.0, "Cs": 0.02}, "threshold_shift_V": -3.236, "largest_force_left_eV_per_angstrom": 0.621, "dopants": {"Be": {"effective_coordination_number": 2.91, "oxygen_bond_angstrom": 1.545, "share_of_its_oxygens_on_Si": 0.36, "share_of_its_oxygens_on_Hf": 0.64}, "Cs": {"effective_coordination_number": 5.44, "oxygen_bond_angstrom": 3.05, "share_of_its_oxygens_on_Si": 0.56, "share_of_its_oxygens_on_Hf": 0.44}}, "Si_O_Si_bridges": 45, "oxygens_on_one_Si": 5, "O_O_bonds": 0}, "structure_from_the_learned_potentials": {"cell_angstrom": [10.5, 10.5, 29.0], "elements": "O Si Si O O Si Si O O Si O O O O O O Si Si O O O O O Si O O O O O Si O O Si Si Si O O O O O Si O Si O O Si O Si O O O O O O Si Si Si O Si O Si O O O O O Si Si Si O O O O O O O Hf O O Hf Hf O Hf O Hf O O Hf O O O Hf O O Hf O Hf O O Hf O O O O Hf O O O Hf Hf O O O Hf O Hf O Hf O O O Hf O Hf O Hf O O O Hf O O Hf O O Hf O Hf O O O Hf O O Be Cs O Cs Be Cs Be O Be O O O O Cs", "tags": "01110110100100100000110011110000010110001101001101000110001101001101100012212112121121211212222111121122221221122221211121122112121112212211212211111111111111", "positions_angstrom": [[3.617, 1.126, 7.377], [0.237, 1.009, 11.742], [7.978, 0.834, 11.907], [7.989, 0.834, 10.264], [2.63, 7.328, 5.551], [7.199, 6.195, 11.705], [2.936, 1.138, 11.399], [6.095, 4.151, 5.788], [7.156, 7.224, 12.931], [1.507, 3.139, 6.174], [9.418, 0.23, 6.005], [1.826, 7.947, 10.014], [2.141, 4.634, 5.935], [0.182, 6.115, 5.997], [6.014, 3.126, 10.244], [10.441, 2.784, 5.841], [6.279, 2.517, 5.978], [1.749, 6.162, 6.327], [7.219, 9.412, 6.856], [8.988, 1.961, 7.928], [4.184, 1.087, 12.311], [9.365, 1.592, 12.391], [2.459, 2.173, 5.277], [8.832, 9.543, 6.957], [7.241, 4.619, 12.093], [4.204, 8.24, 11.112], [0.202, 4.942, 10.643], [1.825, 7.98, 12.56], [9.32, 8.074, 6.561], [2.61, 7.685, 8.646], [4.846, 8.746, 6.318], [6.202, 2.205, 7.577], [6.778, 5.261, 6.778], [8.022, 8.522, 13.514], [9.443, 6.507, 6.933], [0.035, 1.034, 10.116], [6.873, 1.896, 12.381], [1.699, 2.822, 7.768], [9.465, 6.393, 8.564], [7.808, 2.2, 5.526], [0.567, 8.738, 13.367], [5.935, 6.394, 10.711], [3.26, 8.761, 6.094], [9.604, 8.007, 13.346], [5.09, 1.649, 5.261], [9.194, 1.832, 6.303], [3.001, 1.822, 9.935], [2.61, 8.593, 11.282], [9.324, 9.931, 8.456], [8.55, 6.578, 10.896], [3.969, 6.852, 8.96], [2.619, 8.9, 7.572], [6.53, 4.688, 8.278], [2.448, 10.146, 11.053], [6.248, 3.312, 11.849], [3.077, 2.262, 8.404], [6.088, 8.315, 7.224], [6.265, 6.781, 6.733], [9.687, 5.893, 10.037], [1.589, 1.837, 12.096], [3.602, 1.123, 5.747], [5.016, 3.426, 12.846], [8.343, 5.433, 6.434], [1.749, 6.509, 7.934], [7.829, 9.846, 12.522], [7.541, 8.786, 14.978], [5.746, 3.326, 8.655], [9.205, 0.879, 9.173], [5.094, 7.518, 9.934], [5.972, 8.356, 8.856], [3.092, 10.142, 5.244], [4.138, 3.494, 8.505], [3.589, 2.276, 16.702], [0.244, 8.086, 21.733], [0.292, 9.837, 23.687], [9.452, 6.174, 19.653], [1.658, 9.835, 22.212], [0.731, 8.353, 18.127], [3.777, 8.027, 18.771], [6.907, 2.828, 22.231], [9.959, 8.272, 19.759], [5.496, 1.083, 21.742], [8.106, 2.765, 18.396], [4.257, 2.877, 19.664], [9.499, 4.579, 23.323], [9.288, 1.293, 17.913], [8.351, 9.833, 23.753], [0.133, 4.497, 19.545], [4.154, 5.195, 18.342], [8.018, 4.578, 21.944], [1.5, 1.049, 18.167], [6.907, 6.329, 22.231], [3.094, 9.833, 23.747], [8.353, 6.333, 23.753], [1.658, 2.834, 22.21], [6.391, 9.868, 20.011], [6.085, 8.235, 18.866], [6.88, 4.478, 18.023], [9.376, 4.276, 17.829], [6.91, 9.83, 22.226], [1.414, 9.832, 20.135], [4.016, 0.415, 18.67], [5.537, 2.829, 23.703], [5.492, 4.578, 21.744], [1.657, 6.335, 22.212], [2.773, 8.086, 21.928], [6.635, 7.07, 17.03], [8.022, 8.08, 21.939], [9.497, 8.081, 23.322], [5.581, 4.559, 19.563], [8.145, 8.083, 18.781], [5.493, 8.074, 21.744], [8.352, 2.828, 23.756], [9.499, 1.082, 23.322], [5.538, 6.327, 23.703], [2.493, 9.664, 18.444], [0.242, 4.584, 21.731], [5.548, 1.185, 19.637], [1.076, 8.903, 14.85], [5.894, 9.417, 17.108], [0.294, 2.834, 23.688], [2.709, 2.738, 18.396], [6.79, 2.83, 20.094], [4.24, 4.582, 23.325], [5.536, 9.831, 23.694], [2.614, 6.37, 18.343], [1.56, 6.207, 20.025], [2.776, 1.083, 21.926], [6.304, 1.615, 17.785], [4.24, 8.082, 23.325], [6.409, 6.382, 19.926], [9.301, 10.046, 20.066], [10.465, 1.082, 19.599], [2.771, 4.587, 21.929], [0.293, 6.333, 23.689], [4.838, 0.669, 16.521], [0.246, 1.088, 21.731], [4.242, 1.081, 23.323], [1.423, 2.811, 20.097], [1.617, 4.449, 18.032], [8.024, 1.081, 21.936], [8.265, 6.147, 17.934], [3.095, 2.834, 23.739], [3.095, 6.336, 23.744], [4.975, 1.834, 13.396], [10.169, 5.049, 14.516], [5.304, 1.264, 14.752], [5.152, 4.671, 15.584], [0.447, 7.437, 16.874], [0.345, 1.162, 15.572], [6.751, 8.43, 16.256], [1.996, 7.1, 16.452], [2.251, 8.555, 15.81], [0.315, 10.085, 12.506], [9.646, 6.74, 16.627], [9.396, 2.857, 19.967], [3.058, 9.714, 16.417], [2.903, 4.776, 11.216]]}, "structure_after_r2SCAN": {"cell_angstrom": [10.5, 10.5, 29.0], "elements": "O Si Si O O Si Si O O Si O O O O O O Si Si O O O O O Si O O O O O Si O O Si Si Si O O O O O Si O Si O O Si O Si O O O O O O Si Si Si O Si O Si O O O O O Si Si Si O O O O O O O Hf O O Hf Hf O Hf O Hf O O Hf O O O Hf O O Hf O Hf O O Hf O O O O Hf O O O Hf Hf O O O Hf O Hf O Hf O O O Hf O Hf O Hf O O O Hf O O Hf O O Hf O Hf O O O Hf O O Be Cs O Cs Be Cs Be O Be O O O O Cs", "tags": "01110110100100100000110011110000010110001101001101000110001101001101100012212112121121211212222111121122221221122221211121122112121112212211212211111111111111", "positions_angstrom": [[3.617, 1.126, 7.377], [0.244, 0.994, 11.578], [7.989, 0.921, 11.874], [8.0, 0.903, 10.23], [2.63, 7.328, 5.551], [7.42, 6.33, 11.689], [3.004, 1.228, 11.45], [6.095, 4.151, 5.788], [7.284, 7.31, 12.953], [1.507, 3.139, 6.174], [9.418, 0.23, 6.005], [1.893, 8.108, 10.01], [2.141, 4.634, 5.935], [0.182, 6.115, 5.997], [6.072, 3.148, 10.218], [10.441, 2.784, 5.841], [6.279, 2.517, 5.978], [1.749, 6.162, 6.327], [7.219, 9.412, 6.856], [8.988, 1.961, 7.928], [4.183, 1.673, 12.346], [9.438, 1.528, 12.364], [2.459, 2.173, 5.277], [8.832, 9.543, 6.957], [7.547, 4.719, 11.869], [4.225, 7.998, 11.203], [0.225, 4.834, 10.486], [1.774, 7.947, 12.579], [9.32, 8.074, 6.561], [2.61, 7.685, 8.646], [4.846, 8.746, 6.318], [6.202, 2.205, 7.577], [6.778, 5.261, 6.778], [7.985, 8.721, 13.543], [9.443, 6.507, 6.933], [0.063, 1.192, 9.97], [6.993, 2.077, 12.357], [1.699, 2.822, 7.768], [9.465, 6.393, 8.564], [7.808, 2.2, 5.526], [0.579, 8.971, 13.222], [6.174, 6.48, 10.648], [3.26, 8.761, 6.094], [9.61, 8.331, 13.566], [5.09, 1.649, 5.261], [9.194, 1.832, 6.303], [2.978, 1.712, 9.891], [2.684, 8.561, 11.373], [9.324, 9.931, 8.456], [8.818, 6.77, 10.965], [3.969, 6.852, 8.96], [2.619, 8.9, 7.572], [6.53, 4.688, 8.278], [2.899, 10.124, 11.365], [6.437, 3.497, 11.781], [3.077, 2.262, 8.404], [6.088, 8.315, 7.224], [6.265, 6.781, 6.733], [9.769, 5.912, 10.035], [1.567, 1.778, 12.049], [3.602, 1.123, 5.747], [5.262, 3.902, 12.774], [8.343, 5.433, 6.434], [1.749, 6.509, 7.934], [7.769, 9.918, 12.404], [7.289, 9.177, 14.874], [5.746, 3.326, 8.655], [9.203, 0.896, 9.148], [5.133, 7.469, 9.945], [5.972, 8.356, 8.856], [3.092, 10.142, 5.244], [4.138, 3.494, 8.505], [3.513, 3.282, 16.643], [0.118, 9.12, 21.708], [0.167, 10.871, 23.663], [9.332, 7.194, 19.653], [1.532, 10.869, 22.188], [0.515, 9.451, 18.074], [3.623, 9.047, 18.732], [6.781, 3.862, 22.207], [9.79, 9.318, 19.755], [5.37, 2.117, 21.718], [7.98, 3.771, 18.426], [4.127, 3.891, 19.599], [9.373, 5.613, 23.299], [9.149, 2.31, 17.903], [8.225, 10.867, 23.728], [0.023, 5.513, 19.549], [4.053, 6.21, 18.299], [7.893, 5.612, 21.92], [1.35, 2.059, 18.083], [6.781, 7.363, 22.206], [2.968, 10.867, 23.723], [8.227, 7.366, 23.728], [1.532, 3.868, 22.186], [6.241, 10.883, 19.971], [5.936, 9.221, 18.875], [6.757, 5.446, 18.016], [9.258, 5.282, 17.838], [6.784, 10.864, 22.202], [1.28, 10.871, 20.095], [3.868, 1.413, 18.64], [5.411, 3.862, 23.679], [5.366, 5.612, 21.72], [1.531, 7.369, 22.188], [2.647, 9.119, 21.904], [6.43, 7.965, 17.106], [7.896, 9.114, 21.915], [9.371, 9.115, 23.298], [5.447, 5.56, 19.553], [8.0, 9.098, 18.745], [5.367, 9.108, 21.72], [8.226, 3.862, 23.732], [9.373, 2.116, 23.297], [5.412, 7.361, 23.679], [2.318, 10.68, 18.395], [0.116, 5.618, 21.707], [5.396, 2.192, 19.638], [1.26, 9.711, 14.453], [5.78, 10.329, 17.021], [0.168, 3.868, 23.664], [2.584, 3.717, 18.334], [6.648, 3.833, 20.074], [4.114, 5.616, 23.301], [5.411, 10.865, 23.669], [2.523, 7.372, 18.322], [1.46, 7.215, 19.975], [2.65, 2.117, 21.902], [6.18, 2.57, 17.775], [4.115, 9.115, 23.301], [6.299, 7.384, 19.9], [9.157, 11.09, 20.054], [10.353, 2.103, 19.586], [2.646, 5.621, 21.904], [0.167, 7.366, 23.665], [4.722, 1.6, 16.563], [0.121, 2.122, 21.706], [4.116, 2.115, 23.299], [1.308, 3.827, 20.044], [1.5, 5.449, 17.979], [7.898, 2.115, 21.912], [8.127, 7.136, 17.964], [2.969, 3.868, 23.715], [2.969, 7.37, 23.72], [4.943, 2.446, 13.42], [10.758, 5.534, 15.341], [5.286, 2.01, 14.78], [5.196, 5.522, 15.563], [0.279, 8.442, 16.923], [-0.241, 1.519, 15.584], [6.529, 9.217, 16.222], [1.802, 8.098, 16.447], [2.16, 9.485, 15.713], [0.295, 9.904, 11.896], [9.507, 7.722, 16.639], [9.271, 3.873, 19.966], [2.877, 10.671, 16.366], [2.834, 4.767, 11.437]]}, "run_times": ["melt and quench of 2 cells with the learned potential PET-MAD, 64 runs (158 atoms): 2,095 to 4,221 s each on 4 vCPUs (AMD EPYC, Intel Xeon).", "r²SCAN relaxation, 125 runs (158 atoms): 93 to 1,151 s each on 16 vCPUs (AMD EPYC, Intel Xeon).", "HSE06 single point, 4 runs (158 atoms): 336 to 896 s each on 16 vCPUs (AMD EPYC, Intel Xeon)."]}